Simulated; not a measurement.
{"reaction": "Rh(allyl)(CO)2 → Rh(allyl)(CO) + CO", "what": "Loss of CO from (allyl)dicarbonylrhodium as a neutral molecule, in the gas", "ligands": {"allyl": "allyl", "CO": "carbonyl"}, "about": "Each species is calculated as one uncharged molecule in vacuum, in its lowest form found, whatever its form in a real solid, liquid or vapour. Molecules are chosen to fill series, and some have never been made.", "series": ["Loss of CO from Rh(CO)2Z as a neutral molecule, in the gas"], "method": {"program": "The DFT code, in Gaussian basis sets, with all electrons and scalar relativity (X2C).", "structures": "Shapes, conformers and spins were searched with the learned potential OrbMol-v2. The lowest few of each spin were then relaxed in PBE0-D3(BJ), which also gave the harmonic vibrations. That used x2c-TZVPPall on C and H, and the energies' basis on other atoms.", "energies": "Single points on those structures, each with a search for lower electronic states, in x2c-TZVPPall (quadruple zeta from K on) with added diffuse functions, and with no counterpoise correction. Open shells are unrestricted, and so is a singlet where that lowers it. Each species has the spin that is lowest in ωB97M-V, which is the main method. ωB97M(2) is a double hybrid. Its second-order term can fail badly for a partly filled d shell, above all in the first row.", "CCSD(T)": "On restricted Hartree–Fock orbitals, in x2c-TZVPPall, plus MP2's change on going to x2c-QZVPPall with added diffuse functions. Hf to Hg instead have cc-pwCVTZ-PP and cc-pwCVQZ-PP, with core potentials. The valence is correlated, with any shells just under it, and the rest is frozen. It isn't extrapolated to a complete basis.", "thermal_terms": "An ideal gas at 1 bar, of rigid rotors with PBE0-D3(BJ)'s unscaled harmonic vibrations. The entropy of modes under about 100 cm⁻¹ is damped by Grimme's formula. Only one conformer counts, so entropies and free energies of floppy molecules are rough. All the methods share these terms, and the spin–orbit shift.", "charges_and_bond_orders": "Intrinsic charges and spin populations come from the DFT code's own form of intrinsic atomic orbitals, and bond orders are Wiberg–Mayer indices in similar orbitals.", "spin_orbit_coupling": "Its shift is that of self-consistent two-component PBE0, in a triple-zeta basis with spin–orbit core potentials on heavy atoms. A light degenerate radical has its first-order lowering instead, and a free F, Cl or Br atom has its hydride's shift plus that lowering (an atom's from the DFT code's built-in PBE atom)."}, "check_against_measurements": "This reaction counts as unchecked, as the check had too few cases like it. On 25 measured binding enthalpies of neutral ligands (mostly CO on transition metals, and amines and ethers on group 13), ωB97M-V is off by a mean of 13 kJ/mol (12%), and misses the marks that were set beforehand.", "check_of_the_search": "Of 139 random reactions that were searched again, with 2.5 times the effort and other random starts, 0 of 263 species and 2 of 32 saddles came out over 4 kJ/mol lower. The largest fall in a barrier was 41 kJ/mol (13%). The reaction enthalpies moved by a mean of 0.1 kJ/mol (0.04%). That leaves out 1 whose repeat hadn't ended.", "products_less_reactants": {"enthalpy_at_298_K_kJ_per_mol": {"ωB97M-V": 176.1, "PBE0-D3(BJ)": 199.1, "r²SCAN-D4": 212.9, "ωB97M(2)": 194.1, "CCSD(T)": 184.4}, "agreement": "The 5 values agree on its sign. They span 37 kJ/mol, or 21% of ωB97M-V's.", "its_parts_kJ_per_mol": {"ωB97M-V electronic energy": 183.1, "spin–orbit shift": -0.2, "PBE0-D3(BJ) zero-point energy": -9.5, "heating to 298 K": 2.6}, "PBE0-D3(BJ)_entropy_at_298_K_J_per_mol_K": 156, "ωB97M-V_Gibbs_energy_at_1_bar_kJ_per_mol": {"298 K": 129, "500 K": 97, "700 K": 65}, "D3(BJ)_dispersion's_part_of_PBE0's_value_kJ_per_mol": 7.1}, "the_broken_bond_in_PBE0-D3(BJ)": {"ligand": "CO", "distances_Å": {"Rh–C": 1.874}, "bond_order": 0.93, "relaxed_force_constant_N_per_m": 288, "ligand's_intrinsic_charge_e": -0.06, "ligand's_Bader_charge_e": -0.13, "electronic_energy_to_part_the_unrelaxed_fragments_kJ_per_mol": 219, "their_relaxation_afterwards_kJ_per_mol": {"the rest": -12, "the ligand": -1}}, "ceilings_on_the_rate": {"method": "A rough ceiling, as no path was searched: the equilibrium constant, times the rate at which the two products would rejoin if every collision of hard spheres 5 Å across did so, and at most kT/h. A barrier to rejoining, a change of spin or the need to line up makes the real rate lower, perhaps by powers of ten. It's the forward rate alone, in the high-pressure limit, so a small molecule at a reactor's pressure can be far slower, and a surface far faster. The rates aren't checked against measurements, and an error of 10 kJ/mol changes one 8-fold at 300 °C. The methods share their entropies, whose error can be tenfold too, and isn't in the spread.", "200 °C": {"log10_of_the_rate_per_s": {"ωB97M-V": -1.3, "PBE0-D3(BJ)": -3.8, "r²SCAN-D4": -5.3, "ωB97M(2)": -3.3, "CCSD(T)": -2.2}, "spread_across_methods_in_powers_of_ten": 4.1, "in_ωB97M-V": {"set_by": "the products' parting", "ΔH_kJ_per_mol": 175, "log10_of_the_prefactor_of_exp(−ΔH/RT)_per_s": 18.0}}, "300 °C": {"log10_of_the_rate_per_s": {"ωB97M-V": 2.1, "PBE0-D3(BJ)": 0.0, "r²SCAN-D4": -1.2, "ωB97M(2)": 0.5, "CCSD(T)": 1.3}, "spread_across_methods_in_powers_of_ten": 3.4, "in_ωB97M-V": {"set_by": "the products' parting", "ΔH_kJ_per_mol": 174, "log10_of_the_prefactor_of_exp(−ΔH/RT)_per_s": 18.0}}, "400 °C": {"log10_of_the_rate_per_s": {"ωB97M-V": 4.5, "PBE0-D3(BJ)": 2.7, "r²SCAN-D4": 1.6, "ωB97M(2)": 3.1, "CCSD(T)": 3.8}, "spread_across_methods_in_powers_of_ten": 2.9, "in_ωB97M-V": {"set_by": "the products' parting", "ΔH_kJ_per_mol": 173, "log10_of_the_prefactor_of_exp(−ΔH/RT)_per_s": 17.9}}}, "species": [{"species": "Rh(allyl)(CO)2", "name": "(allyl)dicarbonylrhodium", "formula": "C5H5O2Rh", "spin": "singlet", "spins_tried": ["singlet", "triplet"], "starts_relaxed": {"by the learned potential": 30, "by DFT, until clearly higher": 5}, "in_PBE0-D3(BJ)": {"bonds_to_the_centre": [{"ligand": "allyl", "count": 1, "binds": "by 3 of its 3 possible donor atoms", "distances_Å": {"Rh–C": [2.173, 2.178, 2.178]}, "sum_of_those_bonds'_orders": 1.0, "ligand's_intrinsic_charge_e": -0.26}, {"ligand": "CO", "count": 2, "distances_Å": {"Rh–C": 1.874}, "bond_order": 0.93, "relaxed_force_constant_N_per_m": 288, "ligand's_intrinsic_charge_e": -0.06}], "angles_degrees": {"C–Rh–C": [97], "C–Rh–allyl": [131, 132]}, "centre's_charge_e": {"intrinsic": 0.37, "Bader": 0.41}, "dipole_moment_D": 2.3, "highest_filled_level_eV": -6.64, "orbital_gap_eV": 4.95, "zero_point_energy_kJ_per_mol": 229.6, "entropy_at_298_K_J_per_mol_K": 391, "strongest_harmonic_infrared_bands_[cm⁻¹,km/mol]": [[498, 81], [572, 65], [939, 15], [2104, 1045], [2159, 726]], "atoms_Å": "Rh 0.000 0.000 0.000; C 1.249 -0.836 1.576; C 2.029 -0.650 0.425; C 1.629 -1.205 -0.800; H 1.489 -0.287 2.477; H 0.716 -1.772 1.724; H 2.775 0.138 0.422; H 1.122 -2.166 -0.819; H 2.158 -0.937 -1.704; C -1.234 0.884 1.099; O -1.976 1.426 1.771; C -0.794 0.462 -1.633; O -1.268 0.746 -2.629"}}, {"species": "Rh(allyl)(CO)", "name": "(allyl)(carbonyl)rhodium", "formula": "C4H5ORh", "spin": "singlet", "spins_tried": ["singlet", "triplet"], "starts_relaxed": {"by the learned potential": 46, "by DFT, until clearly higher": 2}, "in_PBE0-D3(BJ)": {"bonds_to_the_centre": [{"ligand": "allyl", "count": 1, "binds": "by 3 of its 3 possible donor atoms", "distances_Å": {"Rh–C": [2.053, 2.114, 2.196]}, "sum_of_those_bonds'_orders": 1.46, "ligand's_intrinsic_charge_e": -0.18}, {"ligand": "CO", "count": 1, "distances_Å": {"Rh–C": 1.852}, "bond_order": 1.07, "relaxed_force_constant_N_per_m": 300, "ligand's_intrinsic_charge_e": -0.11}], "angles_degrees": {"C–Rh–allyl": [130]}, "centre's_charge_e": {"intrinsic": 0.29, "Bader": 0.31}, "dipole_moment_D": 2.11, "highest_filled_level_eV": -5.99, "orbital_gap_eV": 3.88, "zero_point_energy_kJ_per_mol": 206.7, "entropy_at_298_K_J_per_mol_K": 350, "strongest_harmonic_infrared_bands_[cm⁻¹,km/mol]": [[441, 17], [496, 21], [889, 16], [1546, 21], [2095, 1039]], "atoms_Å": "Rh 0.000 0.000 0.000; C 1.346 1.550 0.030; C 0.232 1.927 0.838; C -1.025 1.927 0.239; H 2.304 1.393 0.512; H 1.413 1.918 -0.991; H 0.328 1.977 1.917; H -1.915 2.034 0.849; H -1.130 2.184 -0.812; C 1.275 -1.339 -0.116; O 2.132 -2.095 -0.145"}}, {"species": "CO", "name": "carbon monoxide", "formula": "CO", "smiles": "[C-]#[O+]", "spin": "singlet"}], "run_times": ["search over shapes, conformers and spins, with the learned potential OrbMol-v2, 3 runs (2 to 13 atoms): 11 to 64 s each on 4 vCPUs (AMD EPYC, Intel Xeon).", "PBE0-D3(BJ) relaxations and vibrations, in the DFT code (13 atoms): 369 s on 8 vCPUs (AMD EPYC).", "single points in four functionals, with PBE0's charges and bond orders, in the DFT code (13 atoms): 99 s on 8 vCPUs (AMD EPYC).", "PBE0-D3(BJ) relaxations and vibrations, in the DFT code, 2 runs (2 to 11 atoms): 6 to 217 s each on 4 vCPUs (AMD EPYC).", "single points in four functionals, with PBE0's charges and bond orders, in the DFT code, 2 runs (2 to 11 atoms): 9 to 305 s each on 4 vCPUs (AMD EPYC).", "PBE0 single points without and with spin–orbit coupling, in the DFT code, 3 runs (2 to 13 atoms): 3 to 12 s each on 4 vCPUs (AMD EPYC).", "CCSD(T) in a triple-zeta basis, and MP2 in a quadruple-zeta one, in the DFT code, 2 runs (11 to 13 atoms): 55 to 149 s each on 16 vCPUs (AMD EPYC).", "CCSD(T) in a triple-zeta basis, and MP2 in a quadruple-zeta one, in the DFT code (2 atoms): 3 s on 4 vCPUs (AMD EPYC).", "PBE0-D3(BJ) single points of the two unrelaxed fragments, in the DFT code (11 atoms): 19 s on 4 vCPUs (AMD EPYC)."]}